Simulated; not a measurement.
{"formula": "Y3RhSi2", "space_group": "Pnma", "property": "orbital make-up of the electronic states", "method": {"name": "r²SCAN, with Löwdin's projections of the states", "program": "our DFT code", "known_error": "In our tests on 61 crystals, our DFT code and VASP agreed within 0.05 eV on a centre and 1 point on a share nine times in ten, but another choice of orbitals often changes a share by 10 to 60% of itself, and typically moves a centre by 0.1 eV, or by 0.3 for an early metal's d and 0.7 for a metal's p."}, "notes": ["Our DFT code projects the states on free atoms' orbitals, made orthogonal by Löwdin's method, and our own script averages over energy, so counts and shares are approximate.", "A shell's centre is the mean energy of the middle 80% of its filled states, over all its element's atoms, and its marks are the means around their 10% and 90% points. Its count includes its share of the bonds, so a formally empty shell has one too.", "Energies are from the Fermi level, and states are counted down to −12 eV, or −17 for Y 4d and Si 3p. A shell may have gaps between its marks, so its centre is a mean and needn't be a level. Weight in a distant band can pull a mark far out, and the centre too.", "Densities of states are of both spins, and are converged to about 5%, except beside narrow peaks and in dips. Those at the Fermi level are averaged over about 0.1 eV, so beside a steep edge they take in its tail.", "The rest of the states lies in shells that aren't named, such as most elements' outer s, or in no orbital, as between the atoms. Most metals' empty p shells aren't projected on, so their neighbours' counts and shares take in part of that weight.", "The d shell of Y is wide enough to take in part of the neighbours' states, so its weight in the filled states and at the Fermi level can be too high."], "caution": "The crystal's structure or ground state is in some doubt; see the notes after the results.", "structure": {"cell": {"a": 11.533, "b": 4.158, "c": 11.314}, "sites": [["Y", "4c", 0.0569, 0.25, 0.1261], ["Y", "4c", 0.2166, 0.25, 0.8016], ["Y", "4c", 0.3808, 0.25, 0.0567], ["Rh", "4c", 0.1298, 0.25, 0.3671], ["Si", "4c", 0.3062, 0.25, 0.496], ["Si", "4c", 0.4816, 0.25, 0.8122]], "relaxed_in": "r²SCAN", "starting_structure": "a calculated one from the Alexandria database"}, "values": {"filled_shells": {"Y 4d": {"electrons_per_atom": 2.0, "centre_eV": -2.02, "lower_mark_eV": -5.9, "upper_mark_eV": -0.3}, "Rh 4d": {"electrons_per_atom": 8.4, "centre_eV": -2.76, "lower_mark_eV": -3.9, "upper_mark_eV": -1.0}, "Si 3p": {"electrons_per_atom": 3.2, "centre_eV": -2.18, "lower_mark_eV": -4.0, "upper_mark_eV": -0.5}}, "states_at_the_fermi_level_per_eV_per_atom": 0.48, "mean_states_per_eV_per_atom_in_ranges_from_the_fermi_level": {"−1.5 to 0 eV": 0.78, "−0.3 to 0 eV": 0.61, "0 to 0.3 eV": 0.42, "0 to 1.5 eV": 0.59}, "shares_at_the_fermi_level_percent": {"Y 4d": 52, "Si 3p": 24, "Rh 4d": 14, "the rest": 11}, "states_at_the_fermi_level_per_eV_per_atom_of_its_element": {"Y 4d": 0.49, "Rh 4d": 0.41, "Si 3p": 0.34}}, "ground_state": {"method": "r²SCAN", "program": "our DFT code", "energy_above_hull_meV_per_atom": 16, "magnetic_order": "ferromagnetic", "kind_of_order_is_decided_in_this_method": false}, "notes_on_the_results": {"notes": ["Within 1.5 eV of the Fermi level the density of states, per eV and atom and averaged over about 0.1 eV, is highest (0.98) at −1.20 eV. It stays above half of that from −1.88 to −0.03 eV, which reaches beyond those 1.5 eV. Within 1.5 eV of the Fermi level it is lowest (0.40) at +0.15 eV.", "The remaining notes are on the crystal's structure and ground state.", "The magnetic order is undecided, since a rougher run with opposed spins, which are slight within the atomic spheres, ended near or below parallel spins and wasn't followed up. DFT often gives a metal weak moments that the real one lacks, so this one's may not be real."]}, "run_times": {"this_property": ["Our DFT code, r²SCAN single point with density of states (24 atoms, 108 k-points, 576-point k-mesh for the density of states, spin-polarised): 4.3 min on 16 vCPUs (AMD EPYC)."]}}